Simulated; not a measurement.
{"material": "amorphous SiO₂/largely crystalline HfO₂ with an oxide layer of 50% Nb and 50% Sc", "family": "dipole layers between amorphous silica and largely crystalline hafnia", "design": {"dopant": "Sc", "codopant": "Nb", "share": 50}, "added_cations_1e14_per_cm2": {"Nb": 3.63, "Sc": 3.63}, "method": "Learned potentials made this structure. NEP89 quenched the two films, and PET-MAD relaxed them, and then, with every mass set to 25 u, melted the middle of the stack at 5000 K, held it at 3200 K for 4.5 ps, cooled it to 1400 K in 9 ps and then to 100 K, and relaxed it. r²SCAN at 500 eV (PAW, Γ point, dipole correction) then relaxed it for up to 12 steps, towards 0.12 eV/Å. Atoms tagged 0 stayed where the potentials put them, and those tagged 2 moved as one body. The undoped stacks' and crystalline oxides' values were calculated beforehand in the DFT code, with the same PAW files. A threshold shift is the vacuum step of a blank, which is the same stack with a layer of HfO₂, less this stack's.", "check_against_measurements": "This method missed its check: for six elements, differences between mean shifts were 0.32 V off, where 0.25 was allowed and predicting no change gives 0.44. That supports a large change's direction, and not its size. The other quantities are unchecked. No measured shift was compared for Nb. Measured with Sc alone, in other stacks: −0.05 V for a whole film of its oxide, with fixed charge taken out (Adachi et al., ECS Transactions 11(4), 157, 2007).", "limits": "There is no silicon channel, gate metal or fixed charge, and the layer was put at the interface by hand. The potentials have no explicit long-range electrostatics. PET-MAD's energies favour large dipoles more than r²SCAN's do, so it probably exaggerates differences between layers. The slab's free faces can set its gap. The melt's height is fixed by an assumed volume for each oxide, which the added thickness mostly repeats.", "note": "This is one small glass. Its step scatters from glass to glass by 0.6 to 1.2 V, depending on the layer, so only the mean of many is a prediction. A state's shares are as the DFT code divides it among the atoms, and another division would give other shares.", "zero_of_the_shifts": "The blank only adds HfO₂ to HfO₂, which should shift nothing, yet its vacuum step lies 0.26 ± 0.05 V from that of the stack with no layer, for an unknown cause. So the zero of these shifts is unsure by about that much, and those from the blank were mostly more negative than the measured ones. This layer's mean shift is negative from the blank and positive from the stack with no layer, so the calculation doesn't show which way it moves a threshold.", "threshold_shift_of_all_cells_V": {"mean": -0.1, "standard_error": 0.065, "cells": 128, "mean_from_the_stack_with_no_layer": 0.164}, "r2SCAN": {"vacuum_step_hafnia_less_silica_eV": -1.1, "slab_gap_eV": 3.482, "highest_filled_state_shares": {"O": 0.95, "Si": 0.0, "Hf": 0.04, "Sc": 0.0, "Nb": 0.0}, "lowest_empty_state_shares": {"O": 0.31, "Si": 0.01, "Hf": 0.07, "Sc": 0.02, "Nb": 0.59}, "threshold_shift_V": -0.508, "largest_force_left_eV_per_angstrom": 0.103, "dopants": {"Nb": {"effective_coordination_number": 4.17, "oxygen_bond_angstrom": 1.891, "share_of_its_oxygens_on_Si": 0.28, "share_of_its_oxygens_on_Hf": 0.44}, "Sc": {"effective_coordination_number": 4.39, "oxygen_bond_angstrom": 2.038, "share_of_its_oxygens_on_Si": 0.33, "share_of_its_oxygens_on_Hf": 0.44}}, "Si_O_Si_bridges": 42, "oxygens_on_one_Si": 12, "O_O_bonds": 0}, "structure_from_the_learned_potentials": {"cell_angstrom": [10.5, 10.5, 29.0], "elements": "O O O Si O Si O Si O O O Si Si O Si O Si O O Si O O O Si Si O O O Si Si O Si O Si O Si O Si O Si O O Si O Si O O O O Si O O O O O O O O O O Si O Si O Si O O O O O Si O Hf Hf O Hf O O O O O O Hf O Hf Hf O Hf O Hf O O O O O Hf Hf Hf O O Hf O Hf O O O O Hf Hf O O O Hf O O O Hf O O Hf O O O Hf O O O O O O Hf O Hf O O O Hf O O Hf O O Hf O O O Sc O O Nb O O O O O Sc Sc O O Nb Sc O O Nb O O O Nb", "tags": "111010011010001111101001000000111001010101100100101101010011110010001110222112122122121111221112111212121121212122121122212221212111212212121221111111111111111111111111", "positions_angstrom": [[2.656, 5.903, 9.869], [4.453, 1.221, 12.23], [4.728, 0.543, 9.77], [3.048, 6.274, 8.332], [5.687, 5.511, 9.499], [3.704, 4.766, 5.867], [3.866, 1.414, 7.377], [4.662, 1.893, 10.744], [0.054, 8.942, 11.902], [5.513, 8.206, 5.252], [6.736, 5.06, 11.875], [8.765, 9.824, 6.185], [5.03, 0.634, 8.194], [2.208, 0.648, 5.428], [1.644, 9.196, 11.695], [7.968, 9.67, 11.247], [5.607, 7.022, 8.871], [8.663, 7.475, 10.663], [8.854, 1.768, 9.565], [8.962, 6.721, 6.376], [4.452, 6.283, 11.903], [8.94, 5.704, 7.656], [10.147, 10.12, 5.34], [2.919, 6.276, 11.424], [7.987, 1.631, 8.171], [7.657, 6.452, 5.405], [0.04, 3.918, 8.813], [5.44, 9.821, 7.303], [5.764, 9.775, 5.696], [8.961, 4.293, 8.452], [1.948, 10.366, 12.794], [7.231, 8.202, 11.106], [0.862, 1.391, 8.952], [3.611, 1.467, 5.777], [2.461, 5.691, 5.264], [5.876, 6.194, 12.646], [8.666, 0.412, 7.375], [9.176, 1.493, 16.478], [1.766, 6.825, 7.511], [0.831, 10.277, 8.953], [6.324, 6.992, 7.45], [8.023, 4.383, 9.758], [1.988, 4.121, 13.511], [6.371, 1.542, 8.244], [6.106, 6.777, 5.844], [9.298, 2.461, 17.795], [8.414, 3.063, 7.522], [5.112, 5.533, 5.441], [1.868, 9.983, 10.24], [1.471, 6.856, 5.902], [6.196, 8.118, 9.884], [9.986, 9.522, 9.423], [4.819, 0.511, 5.1], [2.18, 5.176, 12.308], [8.879, 8.308, 6.781], [5.884, 2.963, 10.572], [3.632, 4.993, 7.487], [3.628, 3.132, 5.454], [2.412, 7.804, 11.736], [0.279, 2.548, 11.19], [9.383, 8.945, 10.794], [6.591, 7.649, 12.462], [1.202, 9.896, 5.847], [1.726, 8.403, 5.367], [6.546, 4.439, 10.398], [1.096, 9.805, 7.451], [4.09, 7.516, 8.53], [7.354, 10.024, 5.368], [4.883, 1.892, 15.024], [3.287, 2.63, 10.378], [10.348, 2.476, 9.662], [10.402, 6.494, 5.634], [4.088, 9.444, 23.466], [9.345, 9.44, 23.478], [5.235, 0.691, 23.9], [3.102, 9.605, 19.706], [3.819, 3.415, 17.931], [0.309, 2.439, 22.081], [1.861, 5.904, 18.085], [5.561, 5.943, 22.081], [5.231, 4.194, 23.895], [4.264, 7.897, 19.928], [4.085, 5.941, 23.465], [8.091, 2.44, 21.895], [6.307, 2.502, 16.243], [1.426, 0.691, 22.363], [6.96, 4.251, 20.218], [0.482, 7.538, 18.486], [1.669, 4.304, 20.165], [8.345, 5.926, 19.763], [0.312, 9.441, 22.083], [8.086, 5.943, 21.894], [4.078, 0.782, 19.431], [9.39, 3.965, 19.907], [4.24, 4.254, 20.217], [1.421, 7.69, 22.359], [5.551, 4.347, 18.688], [3.067, 2.492, 19.667], [6.915, 7.649, 20.195], [2.795, 0.696, 23.838], [6.998, 5.76, 15.767], [10.488, 7.686, 23.893], [3.076, 6.0, 19.815], [5.231, 7.692, 23.896], [3.796, 6.95, 15.762], [1.469, 2.39, 18.368], [8.049, 0.692, 23.856], [5.713, 7.776, 18.484], [4.086, 2.441, 23.468], [6.968, 0.689, 20.306], [2.834, 5.938, 21.876], [2.214, 0.891, 15.248], [1.422, 4.189, 22.36], [2.84, 9.452, 21.878], [8.865, 5.802, 15.072], [5.566, 9.444, 22.086], [8.091, 2.33, 19.695], [7.01, 5.976, 18.132], [2.792, 4.193, 23.834], [9.343, 2.437, 23.477], [0.306, 5.938, 22.078], [9.461, 7.896, 19.793], [8.046, 7.692, 23.851], [6.676, 4.192, 22.377], [10.488, 4.188, 23.895], [5.545, 4.437, 16.484], [2.839, 2.439, 21.877], [9.812, 2.058, 15.108], [2.792, 7.693, 23.828], [1.697, 0.654, 20.287], [8.161, 9.521, 19.857], [4.482, 6.081, 18.253], [9.34, 5.938, 23.477], [9.79, 5.861, 18.377], [8.045, 4.191, 23.851], [8.095, 9.449, 21.895], [0.378, 4.123, 18.546], [10.492, 0.688, 23.898], [1.661, 7.528, 20.21], [6.681, 0.693, 22.38], [0.362, 4.301, 16.464], [5.565, 2.442, 22.087], [6.676, 7.692, 22.378], [2.425, 2.588, 13.15], [6.9, 7.794, 16.023], [4.232, 9.032, 17.599], [0.579, 0.646, 18.59], [9.386, 0.601, 19.624], [9.108, 9.483, 14.666], [3.42, 8.69, 15.878], [1.606, 8.755, 15.502], [2.71, 4.502, 14.875], [5.877, 5.824, 14.188], [7.204, 9.261, 18.115], [6.599, 2.602, 18.237], [1.974, 1.662, 11.376], [3.4, 5.034, 16.574], [9.612, 8.123, 17.022], [10.092, 0.169, 16.772], [8.293, 9.074, 16.251], [0.545, 10.297, 14.84], [4.24, 9.704, 14.496], [7.664, 0.878, 16.273], [9.737, 4.122, 15.088], [1.561, 9.354, 18.342], [0.343, 4.171, 13.622], [7.746, 3.634, 15.511], [3.606, 1.0, 14.034]]}, "structure_after_r2SCAN": {"cell_angstrom": [10.5, 10.5, 29.0], "elements": "O O O Si O Si O Si O O O Si Si O Si O Si O O Si O O O Si Si O O O Si Si O Si O Si O Si O Si O Si O O Si O Si O O O O Si O O O O O O O O O O Si O Si O Si O O O O O Si O Hf Hf O Hf O O O O O O Hf O Hf Hf O Hf O Hf O O O O O Hf Hf Hf O O Hf O Hf O O O O Hf Hf O O O Hf O O O Hf O O Hf O O O Hf O O O O O O Hf O Hf O O O Hf O O Hf O O Hf O O O Sc O O Nb O O O O O Sc Sc O O Nb Sc O O Nb O O O Nb", "tags": "111010011010001111101001000000111001010101100100101101010011110010001110222112122122121111221112111212121121212122121122212221212111212212121221111111111111111111111111", "positions_angstrom": [[2.641, 5.903, 9.864], [4.425, 1.33, 12.259], [4.718, 0.583, 9.778], [3.048, 6.274, 8.332], [5.688, 5.543, 9.512], [3.704, 4.766, 5.867], [3.866, 1.414, 7.377], [4.638, 1.942, 10.741], [0.046, 9.113, 11.932], [5.513, 8.206, 5.252], [6.699, 5.107, 11.896], [8.765, 9.824, 6.185], [5.03, 0.634, 8.194], [2.208, 0.648, 5.428], [1.658, 9.221, 11.668], [7.945, 9.738, 11.243], [5.612, 7.042, 8.871], [8.683, 7.545, 10.716], [8.852, 1.778, 9.564], [8.962, 6.721, 6.376], [4.426, 6.374, 11.86], [8.94, 5.704, 7.656], [10.147, 10.12, 5.34], [2.884, 6.269, 11.423], [7.987, 1.631, 8.171], [7.657, 6.452, 5.405], [0.04, 3.918, 8.813], [5.44, 9.821, 7.303], [5.764, 9.775, 5.696], [8.961, 4.293, 8.452], [2.094, 10.385, 12.705], [7.231, 8.26, 11.097], [0.859, 1.388, 8.963], [3.611, 1.467, 5.777], [2.461, 5.691, 5.264], [5.832, 6.268, 12.633], [8.666, 0.412, 7.375], [9.024, 1.848, 16.517], [1.766, 6.825, 7.511], [0.837, 10.277, 8.952], [6.324, 6.992, 7.45], [8.02, 4.402, 9.764], [1.904, 4.182, 13.586], [6.371, 1.542, 8.244], [6.106, 6.777, 5.844], [9.092, 2.77, 17.876], [8.414, 3.063, 7.522], [5.112, 5.533, 5.441], [1.895, 9.914, 10.176], [1.471, 6.856, 5.902], [6.227, 8.156, 9.849], [9.973, 9.559, 9.43], [4.819, 0.511, 5.1], [2.24, 5.107, 12.306], [8.879, 8.308, 6.781], [5.862, 3.009, 10.566], [3.632, 4.993, 7.487], [3.628, 3.132, 5.454], [2.287, 7.758, 11.76], [0.26, 2.553, 11.2], [9.378, 9.029, 10.823], [6.567, 7.709, 12.438], [1.202, 9.896, 5.847], [1.726, 8.403, 5.367], [6.544, 4.477, 10.412], [1.096, 9.805, 7.451], [4.09, 7.516, 8.53], [7.354, 10.024, 5.368], [4.796, 1.974, 15.09], [3.25, 2.654, 10.385], [10.352, 2.478, 9.666], [10.402, 6.494, 5.634], [3.766, 9.767, 23.576], [9.023, 9.762, 23.588], [4.913, 1.014, 24.01], [2.742, 9.919, 19.853], [3.551, 3.678, 18.035], [-0.013, 2.762, 22.191], [1.552, 6.22, 18.206], [5.238, 6.266, 22.19], [4.909, 4.517, 24.005], [3.917, 8.216, 20.001], [3.762, 6.263, 23.575], [7.769, 2.762, 22.005], [6.109, 2.82, 16.329], [1.104, 1.014, 22.473], [6.642, 4.571, 20.328], [0.164, 7.868, 18.612], [1.344, 4.631, 20.275], [8.036, 6.242, 19.859], [-0.01, 9.764, 22.192], [7.764, 6.266, 22.004], [3.749, 1.068, 19.554], [9.074, 4.291, 19.982], [3.928, 4.553, 20.317], [1.099, 8.013, 22.469], [5.259, 4.634, 18.793], [2.761, 2.798, 19.784], [6.57, 7.962, 20.305], [2.473, 1.019, 23.948], [6.766, 6.035, 15.846], [10.166, 8.008, 24.003], [2.754, 6.301, 19.922], [4.908, 8.014, 24.006], [3.689, 7.12, 15.84], [1.186, 2.73, 18.486], [7.727, 1.014, 23.966], [5.378, 8.054, 18.587], [3.763, 2.763, 23.577], [6.661, 1.011, 20.413], [2.512, 6.26, 21.986], [2.199, 0.717, 15.273], [1.1, 4.512, 22.47], [2.518, 9.775, 21.988], [8.639, 6.129, 15.138], [5.244, 9.767, 22.196], [7.807, 2.628, 19.792], [6.704, 6.291, 18.224], [2.469, 4.515, 23.944], [9.021, 2.76, 23.587], [-0.016, 6.261, 22.187], [9.123, 8.183, 19.928], [7.724, 8.015, 23.961], [6.354, 4.515, 22.487], [10.166, 4.511, 24.005], [5.284, 4.693, 16.569], [2.516, 2.762, 21.987], [9.534, 2.496, 15.14], [2.47, 8.016, 23.938], [1.367, 0.996, 20.402], [7.799, 9.814, 19.946], [4.17, 6.343, 18.374], [9.018, 6.26, 23.586], [9.474, 6.194, 18.45], [7.723, 4.513, 23.961], [7.773, 9.772, 22.005], [0.081, 4.458, 18.627], [10.17, 1.011, 24.008], [1.332, 7.849, 20.326], [6.358, 1.015, 22.49], [0.18, 4.654, 16.527], [5.243, 2.764, 22.197], [6.353, 8.015, 22.488], [2.287, 2.611, 13.286], [6.659, 8.086, 16.044], [3.954, 9.258, 17.577], [0.276, 0.987, 18.684], [9.039, 0.871, 19.644], [8.888, 9.728, 14.804], [3.243, 8.852, 15.879], [1.372, 8.702, 15.687], [2.63, 4.602, 14.938], [5.769, 5.957, 14.188], [6.801, 9.557, 18.21], [6.36, 2.906, 18.323], [1.97, 1.718, 11.464], [3.117, 5.251, 16.673], [9.257, 8.652, 17.274], [10.066, 0.615, 16.752], [7.928, 9.442, 16.334], [0.391, 10.267, 15.068], [4.236, 9.743, 14.49], [7.523, 1.152, 16.386], [9.578, 4.486, 15.122], [1.234, 9.682, 18.481], [0.278, 4.439, 13.703], [7.556, 3.98, 15.685], [3.595, 1.013, 14.054]]}, "run_times": ["melt and quench of 2 cells with the learned potential PET-MAD, 64 runs (168 atoms): 2,104 to 5,550 s each on 4 vCPUs (AMD EPYC, Intel Xeon).", "r²SCAN relaxation, 128 runs (168 atoms): 101 to 1,248 s each on 16 vCPUs (AMD EPYC, Intel Xeon).", "HSE06 single point, 4 runs (168 atoms): 422 to 907 s each on 16 vCPUs (AMD EPYC, Intel Xeon)."]}